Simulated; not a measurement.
{"formula": "Cs2BiPaO6", "space_group": "Fm-3m", "property": "refractive index and optical absorption", "method": {"name": "r²SCAN by independent particles, moved to HSE06's gap, without excitons, local fields, phonons or spin–orbit coupling", "program": "dft", "known_error": "In our tests on 54 crystals with direct gaps over 1.2 eV, it missed the refractive index measured below the gap by 3% on average, while Abbe numbers were about a quarter too high, and absorption near the edge was often only half the measured."}, "notes": ["If p, d or f levels of Bi and Pa form a band edge, spin–orbit coupling mixes them, which can brighten a weak or forbidden transition, though not one that parity forbids. r²SCAN misplaces the f levels of Pa, so the transitions from or to them are unreliable.", "The onsets share the error of HSE06's gap. In our three tests on gaps that end in an empty f level, HSE06 without spin–orbit coupling lay 0 to 1.1 eV above the measured optical gap.", "The remaining notes are on the crystal's structure and ground state.", "Few compounds of Pa have been made, so a missing competing phase is likelier than usual.", "Where empty 5f levels set the gap, that in r²SCAN can be far narrower than a hybrid functional's, and we haven't tested it against measurement.", "With spin–orbit coupling a gap in r²SCAN is usually too narrow, so it needn't be nearer the real one than the gap without."], "caution": "Some of these results are doubtful; see the notes after them.", "values": {"refractive_index_at_long_wavelengths": 2.26, "electronic_permittivity": 5.12, "refractive_index_at_589_nm": 2.45, "abbe_number": null, "onset_of_direct_absorption_at_1_per_μm_eV": 2.54, "onset_above_band_gap_eV": 0.35, "onset_of_direct_absorption_at_10_per_μm_eV": 2.8, "direct_absorption_at_589_nm_per_μm": 0, "efficiency_of_an_ideal_solar_cell_0.5_μm_thick_by_direct_absorption_percent": 10.3}, "structure": {"cell": {"a": 8.715}, "sites": [["Cs", "8c", 0.25, 0.25, 0.25], ["Bi", "4a", 0, 0, 0], ["Pa", "4b", 0.5, 0.5, 0.5], ["O", "24e", 0.2488, 0, 0]], "relaxed_in": "r²SCAN", "starting_structure": "a calculated one from the Alexandria database"}, "ground_state": {"method": "r²SCAN", "program": "dft", "energy_above_hull_meV_per_atom": 26, "magnetic_order": "none"}, "notes_on_the_results": {"notes": ["Every transition is moved up by 0.96 eV, which makes the least direct gap 2.41 eV, as in HSE06. The band gap in HSE06 is 2.19 eV, and without phonons nothing is absorbed between the two.", "The transition across r²SCAN's least direct gap, at X, is forbidden or nearly so: its Kane energy 2|p|²/m is under 0.01 eV. The first transition at that point whose mean Kane energy is 1 eV or more lies 0.47 eV higher.", "Up to 9 eV, the mean ε₂, smoothed by 0.1 eV, has 6 peaks, of which the lowest in energy and the most prominent are 5.0 at 2.9 eV, 5.4 at 5.7 eV, 5.2 at 6.5 eV and 5.1 at 7.0 eV.", "The index rises by 0.3237 from 656 to 486 nm, for an Abbe number of 4.5, which doesn't count, since the crystal absorbs at or near those wavelengths.", "Sunlight (AM1.5G) offers 10.8 mA/cm² above the band gap of 2.19 eV, of which a film 500 nm thick on a mirror, with no reflection at its front, absorbs 6.0 by direct transitions. With only the radiative loss of a perfect absorber with that gap, a film's efficiency would be 10.3%.", "Spin–orbit coupling, which is left out, narrows the band gap by 0.21 eV, but hardly changes the least direct one."]}, "run_times": {"this_property": ["HSE06 single point with band energies (10 atoms, 5×5×5 k-mesh, bands at 4 k-points): 92 s on 16 vCPUs (Intel Xeon).", "r²SCAN single point with independent-particle optics (10 atoms, 5×5×5 k-mesh, 88 bands, k·p interpolation between the k-points): 25 s on 4 vCPUs (Intel Xeon).", "r²SCAN single point with independent-particle optics (10 atoms, 5×5×5 k-mesh, 1 k-point for the optics, 26 empty bands): 10 s on 4 vCPUs (Intel Xeon).", "Together these used 27 vCPU-minutes."]}}